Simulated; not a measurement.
{"material": "Ta(110) on HfC(110) (rock salt structure)", "family": "metal films on conducting carbides and nitrides", "design": {"metal": "Ta(110)", "substrate": "HfC(110)"}, "interface": "Ta(110) on HfC(110) (rock salt structure)", "metal_structure": "bcc", "model": "A clean film on a clean face, at 0 K. It is strained to a common cell with at least six of its atoms to a layer, and never to a smaller one or a multiple of that, even where the two lattices match, so it usually meets the face at many different sites. The work of adhesion is the work to part them, or twice the metal's surface energy if that is less. The contact angle follows from it by the Young–Dupré equation.", "method": "r²SCAN+rVV10 with PAW at 450 eV, in the DFT code. The learned potential PET-MAD searched for the face's reconstruction and the film's placing, and DFT relaxed the lowest that it found, with the ceramic's lower half held and the film's outer layers rigid. There is no dipole correction. The ceramic's surface energy is that of the lowest reconstruction that PET-MAD found in short searches of the face's smallest cell and of larger ones, by r²SCAN+rVV10, with its own PAW datasets and a smooth cutoff centred on 390 eV. It was relaxed on the slab's top, and the underside's share was taken off, so that the value is for a slab with it on both faces. A longer search might lower it. Each material's crystal, the ceramic's surface energy, the metal's and an insulator's band edges were calculated once beforehand, and aren't among this design's timed runs. The crystals and edges are from the DFT code, and a surface energy whose method isn't given above is from the DFT code.", "check_against_measurements": {"summary": "The work of adhesion was compared with published wetting, mostly read at second hand (Samsonov 1980, Xiao 1996, Nicholas 1998, Frage 2002, and others). Nearly all is of liquid drops, whose works were divided by 0.78, the median ratio of the liquids' measured tensions to the calculated surface energies. Only six pairs on these crystals were scored, too few for a verdict. Changes between Ag, Cu, Co and Ni on TiN were 0.89 J/m² off, against 1.68 for predicting none. The one change of substrate was 2.7 J/m² off, against a single doubtful angle for Co on ZrN, so the least change is supported only for a change of metal. On TiN and TiC, Ag, Cu, Co and Sn came out 0.5 to 1.2 J/m² too high. Pairs that reacted in the laboratory or were disputed were left out, though some are allowed here, such as Co on TiC. The angle was not scored, and the height is unchecked. Those six are all on the rock salt structure. Two that were found later, Cu on Mo₂C and Ag on Ti₂SnC, were missed by 0.1 and 0.2 J/m². The second was calculated to wet fully, so its value is just twice silver's surface energy. The other structures are unchecked, as are films of Sb, Bi and compounds.", "properties": {"work of adhesion": {"bar": "missed, with an error in a change of 1.30 J/m² where at most 0.45 was allowed, on 4 independent changes where 8 were needed", "least_change_taken_as_resolved": "1.5 J/m²"}}}, "caution": "Some of these results are doubtful; see the notes after them.", "work_of_adhesion_J_per_m2": null, "work_to_part_J_per_m2": null, "work_to_part_before_sides_relax_J_per_m2": null, "work_to_part_by_PET_MAD_J_per_m2": null, "given_back_as_sides_relax_J_per_m2": null, "contact_angle_degrees": null, "metal_surface_energy_J_per_m2": 2.86, "ceramic_surface_energy_mean_of_both_faces_J_per_m2": 3.9, "first_layer_above_highest_ceramic_atom_angstrom": 1.25, "first_layer_to_nearest_ceramic_atom": {"Ta–C": {"least_angstrom": 2.2, "mean_angstrom": 2.49, "film_atoms": 6, "film_atoms_near_the_least": 5, "near_means_within_angstrom": 0.35}, "Ta–Hf": {"least_angstrom": 2.72, "mean_angstrom": 2.88, "film_atoms": 6, "film_atoms_near_the_least": 5, "near_means_within_angstrom": 0.35}}, "in_the_top_angstrom_of_a_cell_of_the_bare_face": "1 C and 1 Hf, for the reconstruction under the film", "area_angstrom2": 45.5, "film_principal_strains": [-0.0065, -0.0065], "angle_as_laid_between_film_shortest_in_plane_bond_and_face_shortest_repeat_degrees": 15.8, "k_mesh": [5, 3, 1], "structure_relaxed_by_PET_MAD": {"cell_angstrom": [[3.274, 4.63, 0.0], [-6.548, 4.63, 0.0], [0.0, 0.0, 26.806]], "elements": ["C", "C", "C", "Hf", "Hf", "Hf", "C", "C", "C", "Hf", "Hf", "Hf", "C", "C", "C", "Hf", "Hf", "Hf", "C", "C", "C", "Hf", "Hf", "Hf", "C", "C", "C", "Hf", "Hf", "Hf", "Ta", "Ta", "Ta", "Ta", "Ta", "Ta", "Ta", "Ta", "Ta", "Ta", "Ta", "Ta", "Ta", "Ta", "Ta", "Ta", "Ta", "Ta", "Ta", "Ta", "Ta", "Ta", "Ta", "Ta"], "positions_angstrom": [[-3.274, 6.945, 5.5], [0.0, 2.315, 5.5], [0.0, 6.945, 5.5], [-3.274, 4.631, 5.58], [-0.0, 0.001, 5.58], [-0.0, 4.631, 5.58], [-1.638, 4.631, 7.022], [-4.912, 4.631, 7.022], [1.637, 4.631, 7.022], [-1.637, 6.946, 7.056], [1.637, 2.316, 7.056], [-1.637, 2.316, 7.056], [-3.274, 6.945, 8.716], [-0.0, 2.315, 8.716], [-3.274, 2.315, 8.716], [-3.274, 4.63, 8.716], [0.0, 0.0, 8.716], [0.0, 4.63, 8.716], [-1.664, 4.593, 10.364], [-4.887, 4.667, 10.362], [1.635, 4.63, 10.331], [-1.638, 6.947, 10.394], [1.73, 2.325, 10.312], [-1.732, 2.307, 10.313], [-3.232, 7.041, 12.04], [-0.004, 2.316, 12.851], [-0.045, 6.85, 12.039], [-3.278, 4.633, 11.902], [0.002, 0.034, 11.797], [-0.007, 4.596, 11.8], [-4.435, 7.585, 13.877], [-2.761, 10.002, 14.411], [-5.388, 10.945, 13.869], [-8.188, 11.576, 13.61], [-7.058, 8.523, 14.415], [-6.544, 13.891, 14.628], [-3.888, 6.222, 16.627], [-2.15, 8.439, 16.59], [-4.915, 9.261, 16.477], [-7.684, 10.082, 16.591], [-3.28, 11.574, 16.622], [-5.946, 12.298, 16.627], [-4.373, 7.715, 18.976], [-2.736, 10.03, 18.976], [-5.465, 10.802, 18.976], [-8.193, 11.574, 18.976], [-7.102, 8.487, 18.976], [-6.556, 13.889, 18.976], [-3.828, 6.172, 21.306], [-2.191, 8.487, 21.306], [-4.919, 9.259, 21.306], [-7.647, 10.03, 21.306], [-3.282, 11.574, 21.306], [-6.01, 12.346, 21.306]]}, "structure_relaxed_by_DFT": {"cell_angstrom": [[3.274, 4.63, 0.0], [-6.548, 4.63, 0.0], [0.0, 0.0, 26.806]], "elements": ["C", "C", "C", "Hf", "Hf", "Hf", "C", "C", "C", "Hf", "Hf", "Hf", "C", "C", "C", "Hf", "Hf", "Hf", "C", "C", "C", "Hf", "Hf", "Hf", "C", "C", "C", "Hf", "Hf", "Hf", "Ta", "Ta", "Ta", "Ta", "Ta", "Ta", "Ta", "Ta", "Ta", "Ta", "Ta", "Ta", "Ta", "Ta", "Ta", "Ta", "Ta", "Ta", "Ta", "Ta", "Ta", "Ta", "Ta", "Ta"], "positions_angstrom": [[-3.274, 6.945, 5.5], [0.0, 2.315, 5.5], [0.0, 6.945, 5.5], [-3.274, 4.631, 5.58], [-0.0, 0.001, 5.58], [-0.0, 4.631, 5.58], [-1.638, 4.631, 7.022], [-4.912, 4.631, 7.022], [1.637, 4.631, 7.022], [-1.637, 6.946, 7.056], [1.637, 2.316, 7.056], [-1.637, 2.316, 7.056], [-3.274, 6.945, 8.716], [0.0, 2.315, 8.716], [-3.274, 2.315, 8.716], [-3.274, 4.63, 8.716], [0.0, 0.0, 8.716], [0.0, 4.63, 8.716], [-1.659, 4.589, 10.351], [-4.889, 4.671, 10.351], [1.637, 4.63, 10.336], [-1.637, 6.945, 10.36], [1.728, 2.319, 10.302], [-1.728, 2.31, 10.302], [-3.228, 7.036, 12.025], [-0.001, 2.314, 12.885], [-0.047, 6.854, 12.026], [-3.274, 4.63, 11.9], [0.008, 0.035, 11.803], [-0.008, 4.595, 11.803], [-4.469, 7.627, 13.91], [-2.725, 9.979, 14.414], [-5.353, 10.893, 13.91], [-8.186, 11.576, 13.55], [-7.098, 8.54, 14.413], [-6.548, 13.89, 14.62], [-3.886, 6.201, 16.611], [-2.165, 8.422, 16.572], [-4.912, 9.259, 16.492], [-7.658, 10.096, 16.572], [-3.275, 11.574, 16.625], [-5.938, 12.317, 16.611], [-4.367, 7.715, 18.911], [-2.73, 10.03, 18.911], [-5.458, 10.802, 18.911], [-8.187, 11.574, 18.911], [-7.095, 8.487, 18.911], [-6.55, 13.889, 18.911], [-3.821, 6.172, 21.242], [-2.184, 8.487, 21.242], [-4.912, 9.259, 21.242], [-7.641, 10.03, 21.242], [-3.276, 11.574, 21.242], [-6.004, 12.345, 21.242]]}, "notes_on_the_results": {"warnings": ["The ceramic's top, from which the height is taken, is at its highest C, and 0.95 Å above the bare face's. Of the atoms in its outer 1 Å, 1 of 3 C has risen by 0.95 Å. The rest have kept their heights within 0.1 Å.", "The film wasn't laid on the reconstruction whose surface energy is given, but on a costlier one. On the lower one its height, its structure and any barrier could differ a good deal."], "why_null": "Values of work_of_adhesion_J_per_m2, work_to_part_J_per_m2, work_to_part_before_sides_relax_J_per_m2, work_to_part_by_PET_MAD_J_per_m2, given_back_as_sides_relax_J_per_m2 and contact_angle_degrees that aren't known to be sound are left out."}, "run_times": ["search of a film's placings with PET-MAD (54 atoms): 37 s on 16 vCPUs (Intel Xeon).", "r²SCAN+rVV10 relaxation of a slab, 5 runs (24 to 54 atoms): 22 to 225 s each on 16 vCPUs (AMD EPYC, Intel Xeon)."]}